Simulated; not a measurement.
{"formula": "CoPt3", "space_group": "Pm-3m", "property": "dilute substitutional solute", "of": {"solute": "Nb"}, "method": {"name": "r²SCAN supercell, relaxed in a fixed cell and corrected for its strain", "program": "dft", "known_error": "In pure non-magnetic metals, plain r²SCAN missed 22 measured heats of solution by 0.13 eV on average and up to 0.5, 32 changes of volume by 0.6 Å³ and up to 3.8, with transition metals' the worst, and 18 bindings with a vacancy by 0.07 eV and up to 0.2, and all three heats at saturation were 0.3 to 0.7 eV too high; no compound was checked; no magnet was checked in this functional."}, "notes": ["One atom of Nb took the place of one of Co or Pt in a ferromagnetic supercell of 48 atoms that repeats every 9.5 Å, and the atoms were relaxed in the fixed cell. Each of two unlike sites was calculated.", "The values leave out spin–orbit coupling.", "The remaining notes are on the crystal's structure and ground state.", "r²SCAN can give a metal moments that are too large, or that the real one lacks, and can choose the wrong order."], "structure": {"cell": {"a": 3.871}, "sites": [["Co", "1a", 0, 0, 0], ["Pt", "3c", 0, 0.5, 0.5]], "relaxed_in": "r²SCAN", "starting_structure": "a measured one from the Crystallography Open Database"}, "values": {"replaces": "Co", "heat_of_solution_from_its_element_eV": -2.86, "chemical_potential_of_the_replaced_atom_for_that_heat_from_its_element_eV": -0.44, "heat_of_solution_at_saturation_eV": 0.38, "change_of_volume_Å3_per_solute_atom": 5.3}, "ground_state": {"method": "r²SCAN", "program": "dft", "energy_above_hull_meV_per_atom": 0, "magnetic_order": "ferromagnetic"}, "notes_on_the_results": {"notes": ["Its heat of solution on Co is −2.86 eV, counted from bcc Nb (space group Im-3m), so dissolving it gives off heat. That is for the growth of the host that favours the solute most, with a chemical potential, counted from the element at 0 K, of −0.44 eV for Co, in equilibrium with solid Co₂Pt₇ (structure by analogy). The heat would be −1.54 eV on Pt, in the growth that favours each. So those differences needn't be site preferences. The Nb prefers the site of Co to that of Pt by 1.37 eV where the host is grown poorest in Co, and the site of Co to that of Pt by 1.18 eV where it is poorest in Pt. At saturation the heat on Co is 0.38 eV, with chemical potentials, counted from the elements at 0 K, of −3.10 eV for Nb and −0.30 eV for Co, in equilibrium with solid CoPt₂ from Alexandria and solid NbPt₈ (structure by analogy). That heat depends on how stable solid CoPt₂ and solid NbPt₈ really are, for which only a predicted structure was used. The higher the heat at saturation, the less dissolves.", "With the Nb on Co, relaxing moves the nearest atoms: 12 Pt by 0.01 Å outwards. The Nb stays on the site, and as nearest neighbours has 12 Pt at 2.75 Å. By the cell's stress and the host's bulk modulus, each atom of Nb would swell the crystal by 5.3 Å³, or 37% of a mean atom's volume. For the fixed cell's strain, 0.02 eV has been taken off its energy there. The Nb has next to no moment. It changes the crystal's net moment by −2.88 μB.", "On Pt the Nb would change the volume by +1.8 Å³, has a moment of 0.23 μB against the host's, and has 8 Pt at 2.70 Å and 4 Co at 2.77 Å.", "No site between the atoms was calculated. Each cell was relaxed again after the Nb had been pushed 0.3 Å off its place, so that no symmetry could hold it. That gained no more than 0.02 eV. A lower form may still have been missed. Zero-point motion and the entropy of vibrations are left out."]}, "run_times": {"this_property": ["Choice of a supercell: 3 s on 16 vCPUs (AMD EPYC).", "r²SCAN single point (4 atoms, 2,592 k-points, spin-polarised): 38 s on 4 vCPUs (AMD EPYC).", "r²SCAN single point, 2 runs (4 atoms, 2,592 k-points, spin-polarised): 53 to 72 s each on 4 vCPUs (AMD EPYC).", "r²SCAN single point, 6 runs (48 atoms, spin-polarised): from 52 s (3×3×3 k-mesh) to 15 min (6×6×6 k-mesh) on 16 vCPUs (AMD EPYC), summing to 27 min.", "r²SCAN relaxation in a fixed cell, 6 runs (48 atoms, 3×3×3 k-mesh, spin-polarised): from 77 s (4 steps) to 4.4 min (7 steps) on 16 vCPUs (AMD EPYC), summing to 17 min.", "Together these used 12 vCPU-hours.", "Its runs, timed or not, include those on the perfect crystal, but not any shared ones behind its elements' energies and its competing phases."]}}